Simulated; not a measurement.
{"formula": "CaMn(BO3)2", "space_group": "R-3", "property": "infrared spectrum", "method": {"name": "r²SCAN+U (U = 1.7 eV on Mn), from the harmonic vibrations at Γ and the Born charges, with those charges from Berry phases, and with the electronic permittivity in HSE06", "program": "dft", "known_error": "In our tests of r²SCAN on 200 measured infrared and Raman lines of 41 crystals, half of the frequencies were within 1.6% and nine in ten within 7%, soft ones worst, but no intensity was compared with a measurement; none of those tests was on a magnet."}, "notes": ["In our tests HSE06's electronic permittivity was 5% below the measured one in MnO, and 7 to 25% below PBEsol+U's in four oxides.", "By symmetry, the optical modes are 4Ag + 4Eg, seen in Raman spectra alone; and 5Au + 5Eu, seen in infrared spectra alone.", "Only a few kinds of bond are examined in naming a mode's motion, so it may also stretch others.", "The lines are at their harmonic, transverse frequencies. Stability away from Γ wasn't calculated. Intensities are areas, averaged over directions and for a mole of the formula as it's written. A relative one has the largest as 100, and is null where symmetry forbids the line. Brackets give the direction of the field that is absorbed. Only the main shares of the kinetic energy are given.", "The remaining notes are on the crystal's structure and ground state.", "In our tests on oxides, the gap in r²SCAN with a U missed measured ones by 0.5 eV on average, and was about as often too wide as too narrow.", "r²SCAN+U can choose the wrong magnetic order, or give one to a crystal that really has none."], "values": {"infrared_active_lines": 10, "strongest_line_cm-1": 1202, "its_intensity_km_per_mol": 7483, "total_intensity_km_per_mol": 11466, "highest_polar_longitudinal_frequency_cm-1": 1384, "lines": [{"frequency_cm-1": 184, "symmetry": "Eu (⊥ c)", "relative_intensity": 4, "raman_active": false, "kinetic_energy": "Ca 64%, O 30%"}, {"frequency_cm-1": 226, "symmetry": "Au (∥ c)", "relative_intensity": 4, "raman_active": false, "kinetic_energy": "Ca 58%, O 40%"}, {"frequency_cm-1": 228, "symmetry": "Eg", "relative_intensity": null, "raman_active": true, "kinetic_energy": "O 90%", "motion": "shifts BO₃ groups"}, {"frequency_cm-1": 291, "symmetry": "Eu (⊥ c)", "relative_intensity": 0, "raman_active": false, "kinetic_energy": "O 70%, Ca 16%", "motion": "turns BO₃ groups"}, {"frequency_cm-1": 309, "symmetry": "Ag", "relative_intensity": null, "raman_active": true, "kinetic_energy": "O 90%", "motion": "turns BO₃ groups"}, {"frequency_cm-1": 346, "symmetry": "Au (∥ c)", "relative_intensity": 0, "raman_active": false, "kinetic_energy": "O 60%, Ca 23%, Mn 17%", "motion": "turns BO₃ groups"}, {"frequency_cm-1": 418, "symmetry": "Eg", "relative_intensity": null, "raman_active": true, "kinetic_energy": "O 92%", "motion": "turns BO₃ groups"}, {"frequency_cm-1": 445, "symmetry": "Eu (⊥ c)", "relative_intensity": 30, "raman_active": false, "kinetic_energy": "Mn 54%, O 39%", "motion": "stretches Mn–O"}, {"frequency_cm-1": 446, "symmetry": "Ag", "relative_intensity": null, "raman_active": true, "kinetic_energy": "O 72%, B 28%"}, {"frequency_cm-1": 453, "symmetry": "Au (∥ c)", "relative_intensity": 3, "raman_active": false, "kinetic_energy": "Mn 53%, O 25%, B 22%", "motion": "stretches Mn–O"}, {"frequency_cm-1": 640, "symmetry": "Eg", "relative_intensity": null, "raman_active": true, "kinetic_energy": "O 91%", "motion": "bends BO₃ groups"}, {"frequency_cm-1": 648, "symmetry": "Eu (⊥ c)", "relative_intensity": 4, "raman_active": false, "kinetic_energy": "O 90%", "motion": "bends BO₃ groups"}, {"frequency_cm-1": 721, "symmetry": "Au (∥ c)", "relative_intensity": 7, "raman_active": false, "kinetic_energy": "B 65%, O 31%", "motion": "bends BO₃ groups"}, {"frequency_cm-1": 737, "symmetry": "Ag", "relative_intensity": null, "raman_active": true, "kinetic_energy": "B 62%, O 38%", "motion": "bends BO₃ groups"}, {"frequency_cm-1": 956, "symmetry": "Ag", "relative_intensity": null, "raman_active": true, "kinetic_energy": "O 100%", "motion": "stretches B–O symmetrically"}, {"frequency_cm-1": 962, "symmetry": "Au (∥ c)", "relative_intensity": 0, "raman_active": false, "kinetic_energy": "O 99%", "motion": "stretches B–O symmetrically"}, {"frequency_cm-1": 1202, "symmetry": "Eu (⊥ c)", "relative_intensity": 100, "raman_active": false, "kinetic_energy": "B 74%, O 25%", "motion": "stretches B–O antisymmetrically"}, {"frequency_cm-1": 1244, "symmetry": "Eg", "relative_intensity": null, "raman_active": true, "kinetic_energy": "B 73%, O 27%", "motion": "stretches B–O antisymmetrically"}]}, "structure": {"cell": {"a": 4.718, "c": 15.636}, "sites": [["Ca", "3a", 0, 0, 0], ["Mn", "3b", 0, 0, 0.5], ["B", "6c", 0, 0, 0.2333], ["O", "18f", 0.0226, 0.4005, 0.9044]], "relaxed_in": "r²SCAN+U (U = 1.7 eV on Mn)", "starting_structure": "a calculated one from the Open Quantum Materials Database"}, "ground_state": {"method": "r²SCAN+U", "program": "dft", "energy_above_hull_meV_per_atom": 11, "magnetic_order": "antiferromagnetic"}, "notes_on_the_results": {"notes": ["The Born charges, as means over directions and each element's atoms, are 2.72 for Ca, 4.02 for Mn, 2.51 for B and −1.96 for O. A line's dipole needn't follow from the mean Born charges, since their principal values run from 2.92 to 4.56 for Mn, from 0.64 to 3.45 for B and from −3.26 to −0.91 for O."]}, "run_times": {"this_property": ["r²SCAN+U finite-difference Γ-point phonons with their ground state (20 atoms, 98 k-points, spin-polarised): 88 s on 16 vCPUs (AMD EPYC).", "r²SCAN+U single point with Berry-phase polarisation, 11 runs (20 atoms, 6×6×6 k-mesh, spin-polarised): 8 to 38 s each on 16 vCPUs (AMD EPYC), summing to 5.1 min.", "HSE06 single point (20 atoms, 25 k-points, spin-polarised): 12 s on 16 vCPUs (AMD EPYC).", "HSE06 DFPT permittivity and Born charges with their ground state (20 atoms, 25 k-points, further k-points of its own for the field's response, spin-polarised): 2.1 min on 32 vCPUs (AMD EPYC).", "Together these used 2.9 vCPU-hours."]}}